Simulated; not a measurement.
{"formula": "MgGeTeO6", "space_group": "P-31c", "property": "point defect", "of": {"defect": "Ge on Mg's site"}, "method": {"name": "r²SCAN supercell at one k-point, searched from several starting structures in PBEsol, relaxed in VASP, given its energies by single points in our DFT code, corrected for its size, and set against HSE06's band edges", "program": "VASP 6.6.1 for the supercells' structures, with our DFT code for their energies, our DFT code for the band edges and the permittivity, and pydefect 0.10.1 for the correction", "known_error": "This sort of defect wasn't checked systematically, but donors' levels deeper than 0.1 eV were 0.4 eV from measured ones on average, and anion vacancies' 0.6 eV; formation energies were 0.5 eV off for Schottky and Frenkel pairs, nearly all in halides, and a like calculation of neutral oxygen vacancies was 0.8 eV off. All those tests but the oxygen vacancies' had VASP's energies for the supercells, and not our DFT code's. The cells weren't relaxed again in our DFT code, which would usually change the energies only slightly. A capture's relaxation and emission peak are more sensitive to that."}, "notes": ["Charges from +2 to 0 were calculated, in a supercell of 72 atoms whose images lie 9.9 Å apart. There, at one mean-value k-point, away from Γ, VASP relaxed ten defect structures with PBEsol, and then, with r²SCAN, the best at each charge that the defect held. A relaxation stops, often at its first step in the second functional, once it is predicted to gain under 4 meV more in the first or 8 meV in the second, and that gain is counted. One that runs out of steps may have up to 50 meV left. The size correction (after Kumagai and Oba) uses a static permittivity of 7.8 to 10.6 by axis.", "The remaining notes are on the crystal's structure and ground state.", "The gap in r²SCAN is typically 20 to 30% too narrow, by our tests."], "caution": "Some of these results are doubtful; see the notes after them.", "structure": {"cell": {"a": 4.969, "c": 9.096}, "sites": [["Mg", "2b", 0, 0, 0], ["Ge", "2c", "1/3", "2/3", 0.25], ["Te", "2d", "2/3", "1/3", 0.25], ["O", "12i", 0.0045, 0.359, 0.1354]], "relaxed_in": "r²SCAN", "starting_structure": "a calculated one from the Alexandria database"}, "values": {"host_band_gap_eV": 4.73, "stable_charges": [2, 0], "further_charges_may_be_stable": true, "transition_levels": [{"charges": "+2/0", "above_valence_band_eV": 3.14, "below_conduction_band_eV": 1.59}], "formation_energy_with_fermi_level_at_valence_band_top_eV": {"+2": -2.73, "+1": 0.52, "0": 3.55}, "formation_energy_with_fermi_level_in_mid_gap_eV": 2.0, "growth_for_these_energies": {"chemical_potentials_from_elements_at_0_K_eV": {"Ge": -3.44, "Mg": -5.34}, "in_equilibrium_with": ["solid GeO₂ from the Materials Project", "solid Mg₃TeO₆ from the Materials Project", "solid Mg₂Te₃O₈ from the Materials Project"]}, "capture_of_a_carrier": {"charge_before": 0, "captures": "hole", "zero_phonon_line_eV": 3.03, "relaxation_energy_eV": 0.92, "mean_phonon_energy_meV": 69, "huang_rhys_factor": 13.3, "classical_barrier_to_nonradiative_capture_eV": 1.22, "emission_peak_if_radiative_eV": 2.11, "emission_width_at_300_K_eV": 0.63}}, "ground_state": {"method": "r²SCAN", "program": "our DFT code", "energy_above_hull_meV_per_atom": 0, "magnetic_order": "none"}, "notes_on_the_results": {"notes": ["Aligned by the mean electrostatic potential, HSE06's valence-band top lies 0.92 eV below r²SCAN's, and its conduction-band bottom 0.32 eV above r²SCAN's, whose gap is 3.49 eV with the supercell's settings. These values leave out spin–orbit coupling, which hardly changes the ground state's gap. Unless it is said below, a deep level stays put while those edges move, so its depth changes by that edge's shift.", "The formation energies and levels are from single points in our DFT code with r²SCAN, at the same k-point, on the structures that VASP relaxed: the perfect cell's and the defect's at charges of +2, +1 and 0. The elements' energies are our DFT code's too, as the chemical potentials are. The structures, the spins, the orbitals that decide which states count and the relaxation that follows a capture are VASP's. So are r²SCAN's own gap and band edges above, and the energy by which the perfect crystal traps a carrier, which therefore compares only roughly with the energies here.", "The level (+2/0) takes more than one electron at once (negative U), and there the charge +1 lies 0.11 eV higher.", "At a charge of +2, it has 6 O at 2.00 Å, where Mg had 6 O at 2.16 Å. At a charge of 0, it has 6 O at 2.23 Å, where Mg had 6 O at 2.16 Å.", "By these energies the crystal can't form from O₂ at 1000 K and 1 bar (−1.10 eV for O), so the growth that needs the least of that gas is taken, whether or not it is the best.", "At a charge of 0 the defect can capture a hole from the valence-band top, which frees 3.03 eV. The atoms then move, by 1.8 amu^½ Å in mass-weighted distance, and give 0.92 eV to phonons, so the emission peaks at 2.11 eV. Of that relaxation, 0.34 eV is the correction for the cell's size, mostly for the ions' polarisation beyond it. The motion and its forces are only those within the cell. By the forces that set off that motion, the phonons' mean energy is 69 meV, and so the Huang–Rhys factor is 13. That makes the band 0.59 eV wide at half its height in the cold, and 0.63 eV at 300 K. The two states' parabolas cross 1.2 eV up, which is the classical barrier to capture without light. Any error in HSE06's gap passes into these energies. This capture is at the level (+1/0), 3.03 eV above the valence-band top and 1.70 eV below the conduction-band bottom. That isn't among the levels above, since the state at a charge of +1 misses being stable by 0.11 eV where it comes nearest. In that state, with one unpaired electron and 38% of the atoms' spin on one Ge, it has 6 O at 2.12 Å, where Mg had 6 O at 2.16 Å. Stiff modes rule the phonons' mean energy, so the Huang–Rhys factor is a lower bound. The hole is taken from its band's edge, though by this method it first traps itself in this crystal, by 0.76 eV, which would lower the zero-phonon line by as much. In our tests in GaN, this method's emission peaks were 0.15 to 0.9 eV too low.", "No run was made at a negative charge, since the search stops where PBEsol shows no level of the defect's own for more electrons, so such a state isn't ruled out.", "With the Fermi level less than 1.36 eV above the valence-band top its energy is below zero, so it would form until it had pushed the Fermi level back.", "Only the nearest neighbours are listed, so longer bonds may be left out. HSE06 often makes so wide a gap too narrow, by a few tenths of an eV or, in the widest, by over 2 eV, so levels may lie further from one edge or both than is given, and one just inside the true gap may be missed. The edges' error also passes into the formation energies of charged states, and of those with a shallow or localised carrier."]}, "run_times": {"this_property": ["Our DFT code, r²SCAN single point (18 atoms, 75 k-points): 8 s on 4 vCPUs (Intel Xeon Platinum 8488C).", "Our DFT code, HSE06 single point with band energies (18 atoms, 32 k-points, bands at 3 k-points): 45 s on 16 vCPUs (Intel Xeon Platinum 8488C).", "Our DFT code, r²SCAN single point with band energies (18 atoms, 144 k-points, bands at 4 k-points): 15 s on 4 vCPUs (Intel Xeon 6975P-C).", "Our DFT code, r²SCAN DFPT Γ-point phonons, permittivity and Born charges with their ground state (18 atoms, 75 k-points, further k-points of its own for the field's response): 29 s on 16 vCPUs (AMD EPYC).", "pydefect, finite-size charge corrections, 10 runs: 2 to 3 s each on 4 vCPUs (Intel Xeon), summing to 21 s.", "Our DFT code, r²SCAN single point, 4 runs (72 atoms, 1 k-point): from 21 s (charged cell) to 39 s (spin-polarised, charged cell) on 4 vCPUs (Intel Xeon), summing to 1.9 min.", "Its runs, timed or not, include those on the perfect crystal, and any on an element, but not those behind its hull of competing phases."]}}